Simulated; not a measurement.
{"formula": "Pb2MnWO6", "space_group": "Pnma", "property": "refractive index and optical absorption", "method": {"name": "r²SCAN+U by independent particles, moved to HSE06's gap, without excitons, local fields, phonons or spin–orbit coupling", "program": "dft", "known_error": "We have no test on magnets, and in our tests on 54 other crystals with direct gaps over 1.2 eV, it missed the refractive index measured below the gap by 3% on average."}, "notes": ["In a magnet one shift for all transitions is crude, and those within an ion's own shell, which colour many such crystals, are missing. If p, d or f levels of Pb and W form a band edge, spin–orbit coupling mixes them, which can brighten a weak or forbidden transition, though not one that parity forbids, and can shrink the spread between polarisations.", "Spin–orbit coupling, which is left out, narrows the band gap by an estimated 0.09 eV, and may move the onsets by as much.", "The onsets share the error of HSE06's gap. In our tests on 44 magnetic insulators of 3d metals, HSE06 missed the measured gap, mostly an edge of absorption, by 0.7 eV on average, and was usually too wide.", "Coordinates of k are in the reciprocal axes of the conventional cell.", "The remaining notes are on the crystal's structure and ground state.", "In our tests on oxides, the gap in r²SCAN with a U missed measured ones by 0.5 eV on average, and was about as often too wide as too narrow.", "r²SCAN+U can choose the wrong magnetic order, or give one to a crystal that really has none."], "values": {"refractive_index_at_long_wavelengths": 2.36, "electronic_permittivity": 5.57, "refractive_index_at_589_nm": 2.46, "refractive_index_at_589_nm_by_polarisation": {"along a": 2.44, "along b": 2.53, "along c": 2.43}, "birefringence_at_long_wavelengths": 0.073, "birefringence_at_589_nm": 0.105, "abbe_number": 17, "onset_of_direct_absorption_at_1_per_μm_eV": 3.21, "onset_above_band_gap_eV": 0.14, "onset_of_direct_absorption_at_10_per_μm_eV": 3.83, "direct_absorption_at_589_nm_per_μm": 0, "efficiency_of_an_ideal_solar_cell_0.5_μm_thick_by_direct_absorption_percent": 2.6}, "structure": {"cell": {"a": 11.76, "b": 7.984, "c": 5.877}, "sites": [["Pb", "8d", 0.1505, 0.0064, 0.2059], ["Mn", "4c", 0.3856, 0.25, 0.2374], ["W", "4c", 0.1154, 0.25, 0.7505], ["O", "4c", 0.0062, 0.25, 0.9833], ["O", "4c", 0.0174, 0.25, 0.5142], ["O", "4c", 0.2332, 0.25, 0.0428], ["O", "4c", 0.252, 0.25, 0.565], ["O", "8d", 0.1396, 0.0131, 0.788]], "relaxed_in": "r²SCAN+U (U = 1.7 eV on Mn and 3 eV on W)", "starting_structure": "a calculated one from the Materials Project"}, "ground_state": {"method": "r²SCAN+U", "program": "dft", "energy_above_hull_meV_per_atom": 0, "magnetic_order": "antiferromagnetic"}, "notes_on_the_results": {"notes": ["Every transition is moved up by 0.76 eV, which makes the least direct gap 3.12 eV, as in HSE06. The band gap in HSE06 is 3.07 eV, and without phonons nothing is absorbed between the two.", "The transition across r²SCAN+U's least direct gap, at the zone-boundary point k = (0.5, 0, 0), is forbidden or nearly so: its Kane energy 2|p|²/m is under 0.01 eV. The first transition at that point whose mean Kane energy is 1 eV or more lies 1.06 eV higher.", "Some polarisation reaches 1 per μm at 3.19 eV, and at 3.29 eV all of them do, a spread of 0.10 eV. By axis, it is first reached at 3.28 eV along a, 3.19 eV along b and 3.29 eV along c.", "Up to 10 eV, the mean ε₂, smoothed by 0.1 eV, has a peak of 8.2 at 6.2 eV.", "Sunlight (AM1.5G) offers 1.5 mA/cm² above the band gap of 3.07 eV, of which a film 500 nm thick on a mirror, with no reflection at its front, absorbs 1.0 by direct transitions. With only the radiative loss of a perfect absorber with that gap, a film's efficiency would be 2.6%."]}, "run_times": {"this_property": ["HSE06 single point with band energies (40 atoms, 18 k-points, bands at 7 k-points, spin-polarised): 3.8 min on 32 vCPUs (Intel Xeon).", "r²SCAN+U single point with independent-particle optics (40 atoms, 80 k-points, 40-point k-mesh for the optics, 345 bands, k·p interpolation between the k-points, spin-polarised): 4.2 min on 16 vCPUs (AMD EPYC).", "r²SCAN+U single point with independent-particle optics (40 atoms, 80 k-points, 1 k-point for the optics, 97 empty bands, spin-polarised): 3.1 min on 16 vCPUs (AMD EPYC).", "Together these used 4.0 vCPU-hours."]}}